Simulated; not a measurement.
{"formula": "AgPd2S3", "space_group": "P-3m1", "property": "electric field gradients and quadrupole couplings", "method": {"name": "r²SCAN", "program": "dft", "known_error": "In our tests on 74 crystals, 83 quadrupole couplings of various elements lay typically 10% from the measured ones, and within 25% four times in five, though small ones can be far off."}, "notes": ["The gradients are for atoms at rest. Vzz is the tensor's principal value of largest size. A coupling is the size of eQVzz/h, for the isotope's tabulated quadrupole moment Q (Stone, IAEA, INDC(NDS)-0833, 2021). A site's number counts its element's sites in the structure's order.", "The remaining notes are on the crystal's structure and ground state.", "r²SCAN puts Cu's and Ag's filled d levels too high, so such a compound's gap is typically 0.6 to 1.1 eV too narrow, and can close."], "caution": "Some of these results are doubtful; see the notes after them.", "values": {"sites": {"Ag": {"Vzz_1e21_V_per_m2": -2.39, "asymmetry": 0.0}, "Pd1": {"Vzz_1e21_V_per_m2": null}, "Pd2": {"Vzz_1e21_V_per_m2": null}, "S": {"Vzz_1e21_V_per_m2": 4.85, "asymmetry": 0.99, "isotope": "33S", "quadrupole_coupling_size_MHz": 8.14, "highest_NQR_line_MHz": 4.69}}}, "structure": {"cell": {"a": 7.032, "c": 5.161}, "sites": [["Ag", "2d", "1/3", "2/3", 0.3837], ["Pd", "1a", 0, 0, 0], ["Pd", "3e", 0.5, 0, 0], ["S", "6i", 0.173, 0.827, 0.7654]], "relaxed_in": "r²SCAN", "starting_structure": "a calculated one from the Alexandria database"}, "ground_state": {"method": "r²SCAN", "program": "dft", "energy_above_hull_meV_per_atom": 29, "magnetic_order": "none"}, "notes_on_the_results": {"notes": ["In 10²¹ V/m², Vzz comes out as +2.58 (asymmetry 0.00) at Pd1 and +3.62 (asymmetry 0.11) at Pd2. That isn't given as a value, since it's what is left of large parts that cancel, on which our codes have disagreed.", "By Löwdin's projections, S's p orbital along the axis of Vzz holds 1.45 electrons, and the two across it 1.53 each on average. These counts move charge from anions to cations, so they compare only between sites with like neighbours, and to about 0.03 electron. In our tests an imbalance of under 0.2 electron followed the gradient poorly.", "Where the asymmetry is near 1, Vzz's sign and axis say little."]}, "run_times": {"this_property": ["r²SCAN single point with electric field gradients (12 atoms, 189 k-points): 10 s on 4 vCPUs (AMD EPYC).", "r²SCAN single point (12 atoms, 189 k-points): 11 s on 4 vCPUs (AMD EPYC).", "Together these used 84 vCPU-seconds."]}}